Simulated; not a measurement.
{"formula": "Li4MnW3O12", "space_group": "P2", "property": "magnetic ground state among collinear orders", "method": {"name": "r²SCAN+U (U = 1.7 eV on Mn and 3 eV on W)", "program": "dft", "known_error": "On oxides and halides with a U in our tests, it told rightly whether a magnet has a net moment or is an antiferromagnet in 158 of 184, missed measured ordered moments by 0.3 μB on average, and gave an order to 10 of 11 that really have none. Its competing phases and elements may have used any of our builds. Put on one zero, their energies agreed within 0.13 meV per atom in nine of ten, but about one magnetic run in fifty ended in another state."}, "notes": ["The moments are spins alone, and a site's is that within a sphere whose radius is about 0.4 of its atom's shortest bond.", "A label such as O1 counts that element's sites, in the structure's order.", "The values with spin–orbit coupling rest on a further run, with no atom moved and the spins started along c. All the others leave it out.", "In our tests on oxides of divalent Mn or Ni, the gap in r²SCAN with a U was mostly too narrow, by up to 1.8 eV."], "caution": "Some of these results are doubtful; see the notes after them.", "structure": {"cell": {"a": 4.951, "b": 8.89, "c": 5.018, "beta": 91.17}, "sites": [["Li", "1a", 0, 0, 0], ["Li", "1b", 0, 0.3441, 0.5], ["Li", "1c", 0.5, 0.8725, 0], ["Li", "1d", 0.5, 0.5129, 0.5], ["Mn", "1a", 0, 0.5989, 0], ["W", "1b", 0, 0.7715, 0.5], ["W", "1c", 0.5, 0.311, 0], ["W", "1d", 0.5, 0.0872, 0.5], ["O", "2e", 0.191, 0.8121, 0.8097], ["O", "2e", 0.2262, 0.6376, 0.3495], ["O", "2e", 0.2605, 0.9577, 0.3465], ["O", "2e", 0.2679, 0.4398, 0.8345], ["O", "2e", 0.2942, 0.2705, 0.3073], ["O", "2e", 0.2972, 0.1309, 0.8057]], "relaxed_in": "r²SCAN+U (U = 1.7 eV on Mn and 3 eV on W)", "starting_structure": "a calculated one from the Materials Project"}, "values": {"magnetic_order": "antiferromagnetic", "kind_of_order_is_decided_in_this_method": true, "net_moment_μB_per_formula_unit": 0.0, "site_moments_μB": {"Mn": [4.14, -4.14], "O1": [0.03, -0.03]}, "with_spin_orbit": {"sizes_of_spin_moments_μB": {"Mn": 4.13}}, "without_it_on_the_same_k_points": {"sizes_of_spin_moments_μB": {"Mn": 4.14}}, "list_of_orders": [{"order": "the ground state's order (spins opposed in all of the Mn–Mn pairs at 4.95 Å, all at 5.02 Å and none at 8.89 Å)", "energy_meV_per_magnetic_atom": -0.7}, {"order": "spins opposed in all of the Mn–Mn pairs at 4.95 Å, all at 5.02 Å and all at 8.89 Å", "energy_meV_per_magnetic_atom": -0.7}, {"order": "spins opposed in none of the Mn–Mn pairs at 4.95 Å, all at 5.02 Å and all at 8.89 Å", "energy_meV_per_magnetic_atom": -0.6}, {"order": "spins opposed in none of the Mn–Mn pairs at 4.95 Å, all at 5.02 Å and none at 8.89 Å", "energy_meV_per_magnetic_atom": -0.5}, {"order": "parallel spins", "energy_meV_per_magnetic_atom": 0}]}, "ground_state": {"method": "r²SCAN+U", "program": "dft", "energy_above_hull_meV_per_atom": 60}, "notes_on_the_results": {"notes": ["By their coarse meshes of k-points, the list's energies can be several meV off.", "The lowest orders that were compared lie within 1 meV per magnetic atom of each other, so in this method the crystal would order only below about 10 K, if at all, unless other pairs of spins couple more strongly.", "Spins are opposed in all of the Mn–Mn pairs at 4.95 Å and in all at 5.02 Å. The spins form alternating (1 0 −1) layers, 3.6 Å apart.", "This is the lowest state found from eight collinear starts. The list's distances and energies, per Mn, are from rougher runs with fewer k-points, on the structure relaxed from parallel spins. With the full k-points, and relaxed only where that promised a gain, this state lies 0.7 meV per Mn below parallel spins. Relaxing this order promised next to no gain, so its structure is the one to which the parallel start relaxed. The list leaves out further states, from −0.3 up."]}}